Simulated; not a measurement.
{"formula": "Ti6NbPt5", "space_group": "P2/m", "property": "Bader charges", "method": {"name": "r²SCAN, with Bader's analysis of the density", "program": "our DFT code", "known_error": "In our tests on over 100 crystals, our DFT code's and VASP's mean charges of an element differed by 0.01 e in the median, and by about 0.3 e at most, in perchlorates, where our DFT code's match a calculation with all the electrons."}, "notes": ["Sites are numbered by element in the order of the structure's list, and are given only where an element's atoms differ by 0.05 e or more.", "A Bader charge is not an oxidation state: in a salt it's usually smaller, and in an alloy it also counts how the atoms share the space.", "Our own script averages the atoms' charges, and gives any maximum of the density on a bond between two like atoms of a non-metal or metalloid to those atoms.", "Electrons between the atoms, as in an electride, count as an atom's unless the density has a maximum there.", "The values leave out spin–orbit coupling.", "The remaining notes are on the crystal's structure and ground state.", "r²SCAN can give a metal moments that are too large, or that the real one lacks, and can choose the wrong order."], "structure": {"cell": {"a": 4.565, "b": 6.21, "c": 6.886, "beta": 103.65}, "sites": [["Ti", "2i", 0, 0.2497, 0], ["Ti", "4o", 0.3697, 0.2462, 0.6561], ["Nb", "1d", 0.5, 0, 0], ["Pt", "1e", 0.5, 0.5, 0], ["Pt", "2m", 0.1118, 0, 0.3209], ["Pt", "2n", 0.1035, 0.5, 0.3167]], "relaxed_in": "r²SCAN", "starting_structure": "a calculated one from the Alexandria database"}, "values": {"mean_charges_e": {"Ti": 1.4, "Nb": -0.06, "Pt": -1.67}, "charges_of_unlike_sites_e": {"Ti1": 1.44, "Ti2": 1.39, "Pt1": -1.75, "Pt2": -1.85, "Pt3": -1.46}, "mean_basin_volumes_Å3": {"Ti": 9.9, "Nb": 17.9, "Pt": 22.5}}, "ground_state": {"method": "r²SCAN", "program": "our DFT code", "energy_above_hull_meV_per_atom": 59, "magnetic_order": "antiferromagnetic"}, "run_times": {"this_property": ["Our DFT code, r²SCAN single point with Bader charges (24 atoms, 240 k-points, spin-polarised): 3.9 min on 16 vCPUs (Intel Xeon)."]}}